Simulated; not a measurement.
{"formula": "Cu3Mg2SbO6", "space_group": "R-3c", "property": "lattice thermal conductivity", "of": {"temperature_K": 300}, "method": {"name": "the phonons' Boltzmann equation with three-phonon, four-phonon and isotope scattering, and wave-like tunnelling between branches, on forces from r²SCAN", "program": "The DFT code, phono3py 4.13 and FourPhonon 1.3, with our own scripts for the force constants", "known_error": "In our test of r²SCAN near 300 K on 44 crystals that are bonded in three dimensions, it lay typically 13% above single crystals' measured values and 50% above polycrystals', and one in ten was off by a factor of 2."}, "notes": ["The crystal is taken as perfectly ordered, and any mixing of its elements on one kind of site, as in a solid solution, would usually lower the conductivity, and greatly if their masses differ widely.", "The conductivity is a mean over directions, for the perfect lattice as it is at 0 K, whether or not that survives to this temperature.", "The force constants were fitted to the forces in 58 randomly displaced supercells, with Born charges found by perturbation theory with r²SCAN.", "The strongest bonds set the cubic forces' share, which says little of a loosely held atom.", "The carriers' medians are weighted by the heat that each mode carries, and that of the free path needn't be the product of the other two. These medians follow whichever modes still carry the heat, so more scattering can raise them.", "Branches are counted from the lowest at each wavevector.", "The phonons' mesh has 243 wavevectors, and a listed mode's share of the heat is that of all its equivalent wavevectors together. The modes nearest Γ also stand for the longer waves that the mesh misses, so their shares, and those of the lowest frequencies, depend on the mesh.", "Tunnelling between branches is in the conductivity, and is left out of the shares of the heat and of the medians.", "The grains' walls are taken to scatter every phonon. The values by axis within one grain have the bulk crystal's tunnelling.", "Wavevectors q are in the reciprocal axes of the conventional cell.", "The values leave out spin–orbit coupling.", "The remaining notes are on the crystal's structure and ground state.", "r²SCAN puts Cu's and Ag's filled d levels too high, so such a compound's gap is typically 0.8 to 1.5 eV too narrow, and can close."], "caution": "Some of these results are doubtful; see the notes after them.", "structure": {"cell": {"a": 5.351, "c": 34.383}, "sites": [["Cu", "18e", 0.3482, 0, 0.25], ["Mg", "12c", 0, 0, 0.1671], ["Sb", "6b", 0, 0, 0], ["O", "36f", 0.0012, 0.3203, 0.5299]], "relaxed_in": "r²SCAN", "starting_structure": "a calculated one from the Open Quantum Materials Database"}, "values": {"conductivity_W_per_m_K": 15, "conductivity_by_axis_W_per_m_K": {"a": 14, "b": 14, "c": 17}, "isotopically_pure_conductivity_W_per_m_K": 15, "conductivity_in_100_nm_grains_W_per_m_K": 8.2, "conductivity_by_axis_within_one_100_nm_grain_W_per_m_K": {"a": 7.1, "b": 7.1, "c": 10}, "frequency_below_which_heat_is_carried_in_100_nm_grains_cm-1": {"50%": 117, "90%": 290}, "percent_of_heat_by_the_lowest_three_branches_in_100_nm_grains": 27, "lattice_thermal_diffusivity_mm2_per_s": 5.7, "isochoric_heat_capacity_MJ_per_m3_K": 2.66, "heat_carriers": {"median_free_path_nm": 65, "median_speed_km_per_s": 2.9, "median_lifetime_ps": 18, "percent_of_heat_capacity_that_carries_half_the_heat": 1.1}, "frequency_below_which_heat_is_carried_cm-1": {"50%": 66, "90%": 221}, "percent_of_heat_by_frequency_cm-1": {"0 to 50": 41, "50 to 100": 18, "100 to 150": 23, "150 to 200": 8, "200 to 250": 2, "250 to 300": 3, "over 300": 5}, "percent_of_heat_by_branch": {"1": 26, "2": 18, "3": 8, "4": 3, "5": 0, "6": 1, "7 to 72": 45}, "modes_that_carry_the_most_heat": [{"branch": 1, "at": "q = (1/9, 0, 0)", "equivalent_wavevectors": 6, "frequency_cm-1": 18, "speed_km_per_s": 2.4, "lifetime_ps": 370, "percent_of_heat": 8.1}, {"branch": 3, "at": "q = (1/9, 0, 0)", "equivalent_wavevectors": 6, "frequency_cm-1": 46, "speed_km_per_s": 5.1, "lifetime_ps": 47, "percent_of_heat": 4.7}, {"branch": 2, "at": "q = (0, 1/9, 1)", "equivalent_wavevectors": 6, "frequency_cm-1": 48, "speed_km_per_s": 4.1, "lifetime_ps": 57, "percent_of_heat": 4.0}, {"branch": 2, "at": "q = (1/9, 0, 1)", "equivalent_wavevectors": 6, "frequency_cm-1": 48, "speed_km_per_s": 4.2, "lifetime_ps": 50, "percent_of_heat": 3.6}, {"branch": 2, "at": "q = (1/9, 0, 0)", "equivalent_wavevectors": 6, "frequency_cm-1": 28, "speed_km_per_s": 3.4, "lifetime_ps": 77, "percent_of_heat": 3.4}, {"branch": 1, "at": "q = (1/9, 0, 1)", "equivalent_wavevectors": 6, "frequency_cm-1": 37, "speed_km_per_s": 3.2, "lifetime_ps": 75, "percent_of_heat": 3.2}, {"branch": 1, "at": "q = (1/9, 1/9, 0)", "equivalent_wavevectors": 6, "frequency_cm-1": 33, "speed_km_per_s": 2.6, "lifetime_ps": 120, "percent_of_heat": 2.7}, {"branch": 1, "at": "q = (0, 1/9, 1)", "equivalent_wavevectors": 6, "frequency_cm-1": 36, "speed_km_per_s": 3.2, "lifetime_ps": 65, "percent_of_heat": 2.7}], "heat_capacity_weighted_anharmonic_linewidth_percent_of_frequency": 1.1, "cubic_forces_at_classical_thermal_displacements_percent_of_harmonic": 16, "four_phonon_percent_of_heat_carrying_phonons_scattering": 15, "tunnelling_percent_of_conductivity": 3}, "ground_state": {"method": "r²SCAN", "program": "dft", "energy_above_hull_meV_per_atom": 0, "magnetic_order": "none"}, "notes_on_the_results": {"notes": ["The conductivity would be 32% higher without four-phonon scattering, and unchanged in the relaxation-time approximation. The rise without four-phonon scattering is more than those collisions' share suggests, partly since it rests on modes with little other scattering, which are sampled coarsely.", "Our own correction for the longest sound waves, which phono3py's mesh samples poorly, gives 14% of the conductivity.", "Tunnelling isn't calculated again for the mean values without four-phonon scattering, with one isotope of each element and in grains, but is held at 0.42 W/(m K).", "By the fitted force constants, the lowest optical mode at Γ is 56 cm⁻¹, moving the atoms mostly perpendicular to c, with 45% of its kinetic energy on Sb, 33% on O and 18% on Mg; and the lowest mode of the waves that double the cell, at q = (0, 0, 3/2), is 34 cm⁻¹, moving the atoms mostly perpendicular to c, with 32% of its kinetic energy on Sb, 31% on Cu, 25% on O and 13% on Mg. Under 40 cm⁻¹ the fit can be off by tens of cm⁻¹, and can hide a weak instability.", "A separate calculation of its harmonic spectrum, by frozen waves, found no imaginary mode at its own wavevectors."]}, "run_times": {"this_property": ["Drawing of randomly displaced supercells: 2 s on 4 vCPUs (Intel Xeon).", "r²SCAN single point, 62 runs: from 15 s (72 atoms, 2×2×2 k-mesh) to 71 s (120 atoms, 12 k-points) on 16 vCPUs (AMD EPYC), summing to 33 min.", "r²SCAN DFPT permittivity and Born charges with their ground state (24 atoms, 100 k-points, further k-points of its own for the field's response): 75 s on 16 vCPUs (AMD EPYC).", "phono3py and FourPhonon, phonon Boltzmann transport with three-phonon scattering and randomly sampled four-phonon processes, after a fit of force constants to given forces (24 atoms, 243 three-phonon q-points): 4.1 min on 16 vCPUs (AMD EPYC).", "Together these used 10 vCPU-hours."]}}